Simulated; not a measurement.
{"formula": "KSnPS4", "space_group": "P2_1/c", "property": "point defect", "of": {"defect": "S vacancy", "site": ["S", "4e", 0.127, 0.0833, 0.9276]}, "method": {"name": "r²SCAN supercell at one k-point, searched from several starting structures in PBEsol, corrected for its size, and set against HSE06's band edges", "program": "VASP 6.6.1, with our DFT code for the band edges and the permittivity, and pydefect 0.10.1 for the correction", "known_error": "Seven anion vacancies' levels were 0.6 eV from measured ones on average; formation energies were 0.5 eV off for Schottky and Frenkel pairs, nearly all in halides, and a like calculation of neutral oxygen vacancies was 0.8 eV off."}, "notes": ["The remaining notes are on the crystal's structure and ground state.", "The gap in r²SCAN is typically 20 to 30% too narrow, by our tests."], "caution": "Some of these results are doubtful; see the notes after them.", "structure": {"cell": {"a": 6.928, "b": 12.227, "c": 11.417, "beta": 128.96}, "sites": [["K", "4e", 0.1074, 0.1049, 0.3716], ["Sn", "4e", 0.299, 0.6285, 0.6148], ["P", "4e", 0.3437, 0.1621, 0.1336], ["S", "4e", 0.1293, 0.2354, 0.6458], ["S", "4e", 0.127, 0.0833, 0.9276], ["S", "4e", 0.3886, 0.75, 0.8494], ["S", "4e", 0.4911, 0.5466, 0.1963]], "relaxed_in": "r²SCAN", "starting_structure": "a measured one from the Crystallography Open Database"}, "values": {"host_band_gap_eV": 2.56, "stable_charges": [2, 0], "further_charges_may_be_stable": true, "transition_levels": [{"charges": "+2/0", "above_valence_band_eV": 0.61, "below_conduction_band_eV": 1.95}], "formation_energy_with_fermi_level_at_valence_band_top_eV": {"+2": -0.37, "+1": 0.34, "0": 0.84}, "formation_energy_with_fermi_level_in_mid_gap_eV": 0.84, "growth_for_these_energies": {"favours_the_defect": "most", "chemical_potentials_from_elements_at_0_K_eV": {"S": -0.56}, "in_equilibrium_with": ["elemental P", "solid K₄P₂S₆ from the Materials Project", "solid SnS from the Materials Project"]}, "opposite_growth": {"chemical_potentials_from_elements_at_0_K_eV": {"S": -0.28}, "in_equilibrium_with": ["solid SnS₂ from the Materials Project", "solid K₂P₂S₆ from the Materials Project"], "adds_to_formation_energy_eV": 0.28}, "capture_of_a_carrier": {"charge_before": 2, "captures": "electron", "zero_phonon_line_eV": 1.85, "relaxation_energy_eV": 1.09, "mean_phonon_energy_meV": 21, "huang_rhys_factor": 52.2, "classical_barrier_to_nonradiative_capture_eV": 0.13, "emission_peak_if_radiative_eV": 0.76, "emission_width_at_300_K_eV": 0.57}}, "ground_state": {"method": "r²SCAN", "program": "our DFT code", "energy_above_hull_meV_per_atom": 0, "magnetic_order": "none"}, "notes_on_the_results": {"notes": ["Charges from +2 to 0 were calculated, in a supercell of 56 atoms whose images lie 11.1 Å apart. There, at one mean-value k-point, away from Γ, VASP relaxed seven defect structures with PBEsol, and then, with r²SCAN, the best at each charge that the defect held. A relaxation stops, often at its first step in the second functional, once it is predicted to gain under 4 meV more in the first or 8 meV in the second, and that gain is counted. One that runs out of steps may have up to 50 meV left. The size correction (after Kumagai and Oba) uses a static permittivity of 7 to 31 by axis. Of three sites it is on the one that is lowest at a charge of +2, by 0.12 and 0.22 eV in PBEsol. Its other charges were started only there, and on another site its levels may differ. Of the four sites that S has, only three were calculated.", "Aligned by the mean electrostatic potential, HSE06's valence-band top lies 0.25 eV below r²SCAN's, and its conduction-band bottom 0.19 eV above r²SCAN's, whose gap is 2.12 eV with the supercell's settings. These values leave out spin–orbit coupling, which narrows the ground state's gap by 0.02 eV. Unless it is said below, a deep level stays put while those edges move, so its depth changes by that edge's shift.", "The level (+2/0) takes more than one electron at once (negative U), and there the charge +1 lies 0.10 eV higher.", "At a charge of +2, its nearest P (at first 2.07 Å away) moves about 0.55 Å outwards. At a charge of 0, its nearest P (at first 2.07 Å away) moves about 0.35 Å inwards.", "At a charge of +2 the defect can capture an electron from the conduction-band bottom, which frees 1.85 eV. The atoms then move, by 7.7 amu^½ Å in mass-weighted distance, and give 1.09 eV to phonons, so the emission peaks at 0.76 eV. Of that relaxation, 0.23 eV is the correction for the cell's size, mostly for the ions' polarisation beyond it. The motion and its forces are only those within the cell. By the forces that set off that motion, the phonons' mean energy is 21 meV, and so the Huang–Rhys factor is 52. That makes the band 0.35 eV wide at half its height in the cold, and 0.57 eV at 300 K. The two states' parabolas cross 0.13 eV up, which is the classical barrier to capture without light. Any error in HSE06's gap passes into these energies. This capture is at the level (+2/+1), 0.71 eV above the valence-band top and 1.85 eV below the conduction-band bottom. That isn't among the levels above, since the state at a charge of +1 misses being stable by 0.10 eV where it comes nearest. In that state, with one unpaired electron and 71% of the atoms' spin on one P and two S, its nearest P (at first 2.07 Å away) moves about 0.05 Å outwards. Stiff modes rule the phonons' mean energy, so the Huang–Rhys factor is a lower bound. The electron is taken from its band's edge, though by this method it first traps itself in this crystal, by 0.38 eV, which would lower the zero-phonon line by as much. In our tests in GaN, this method's emission peaks were 0.15 to 0.9 eV too low.", "No run was made at a negative charge, since the search stops where PBEsol shows no level of the defect's own for more electrons, so such a state isn't ruled out.", "A separate search, for the crystal's doping limits, found this defect lower, with a formation energy at the valence-band top of 2.66 eV at a charge of −1 and 4.09 eV at −2, though perhaps on another site. So a stable charge or a level may be missing or wrong here.", "With the Fermi level less than 0.18 eV above the valence-band top its energy is below zero, so it would form until it had pushed the Fermi level back.", "HSE06 often makes so wide a gap too narrow, by a few tenths of an eV or, in the widest, by over 2 eV, so levels may lie further from one edge or both than is given, and one just inside the true gap may be missed. The edges' error also passes into the formation energies of charged states, and of those with a shallow or localised carrier.", "The remaining notes are on the crystal's structure and ground state.", "Its volume ends 8% larger than in the measured structure from which it began, which is beyond the usual error."]}, "run_times": {"this_property": ["Our DFT code, r²SCAN single point (28 atoms, 12 k-points): 18 s on 4 vCPUs (Intel Xeon 6975P-C).", "Our DFT code, HSE06 single point with band energies (28 atoms, 12 k-points, bands at 1 k-point): 3.4 min on 32 vCPUs (Intel Xeon).", "Our DFT code, r²SCAN single point with band energies (28 atoms, 45 k-points, bands at 4 k-points): 25 s on 4 vCPUs (AMD EPYC 9R45).", "Our DFT code, r²SCAN DFPT Γ-point phonons, permittivity and Born charges with their ground state (28 atoms, 24 k-points, further k-points of its own for the field's response): 8 s on one H100 GPU.", "Our DFT code, r²SCAN DFPT Γ-point phonons with their ground state (28 atoms, 84 k-points): 4.1 min on 16 vCPUs (AMD EPYC).", "pydefect, finite-size charge corrections, 10 runs: 2 to 3 s each on 4 vCPUs, summing to 23 s.", "Its runs, timed or not, include those on the perfect crystal, and any on an element, but not those behind its hull of competing phases."]}}